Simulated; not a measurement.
{"formula": "Zr2CoSn2", "space_group": "C2/m", "property": "magnetic moments under pressure", "method": {"name": "r²SCAN, from cells of slightly less and more volume with the shape and atoms relaxed, at 0 K", "program": "dft", "known_error": "In our tests of r²SCAN on three strongly magnetic metals, the net moment's fall with pressure was within 12% of the measured one in two of them, but three times too small in YFe₂, and in 29 crystals whose d ln m/d ln V was 1 or more, another meta-GGA found no magnetic order in half, and typically differed by a factor of two in the rest."}, "notes": ["The values leave out spin–orbit coupling.", "The remaining notes are on the crystal's structure and ground state.", "r²SCAN puts the magnetic metals Cr, Fe and Co too low in energy beside many of their compounds, so one that has been made can seem unstable, most of all where that element is among its competing phases.", "r²SCAN can give a metal moments that are too large, or that the real one lacks, and can choose the wrong order."], "caution": "The crystal's structure or ground state is in some doubt; see the notes after the results.", "structure": {"cell": {"a": 10.417, "b": 4.132, "c": 10.452, "beta": 116.37}, "sites": [["Zr", "4i", 0.0148, 0, 0.1733], ["Zr", "4i", 0.1825, 0, 0.6273], ["Co", "4i", 0.2846, 0, 0.1863], ["Sn", "4i", 0.3397, 0, 0.9507], ["Sn", "4i", 0.4567, 0, 0.6145]], "relaxed_in": "r²SCAN", "starting_structure": "a calculated one from the Alexandria database"}, "values": {"log_moment_slope_with_log_volume": 2.24, "hydrostatic_bulk_modulus_GPa": 113}, "ground_state": {"method": "r²SCAN", "program": "dft", "energy_above_hull_meV_per_atom": 75, "magnetic_order": "antiferromagnetic"}, "notes_on_the_results": {"notes": ["With 2% less and more volume (steps of 0.02 in ln V), and the shape and atoms relaxed, in the same magnetic order, the pressure changes by +2.36 and −2.15 GPa, which is a bulk modulus of 113 GPa. Each 1% of volume changes a by 0.33%, b by 0.32% and c by 0.37%, and the angles too.", "The integral of the spin density's size, which is 0.36 μB per atom, changes by −4.71% when squeezed and by +4.26% when stretched, so d ln m/d ln V is 2.24.", "The remaining notes are on the crystal's structure and ground state.", "A non-collinear magnetic order, of which none was calculated, is likely to be lower."]}, "run_times": {"this_property": ["r²SCAN relaxation in a fixed cell, 9 runs (20 atoms, 240 k-points, spin-polarised): from 94 s (3 steps) to 4.5 min (4 steps) on 16 vCPUs (Intel Xeon), summing to 22 min."]}}